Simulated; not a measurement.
{"formula": "K2AgAs", "space_group": "Cmcm", "property": "effective masses", "method": {"name": "r²SCAN+rVV10 without spin–orbit coupling or phonons, as the bare bands' conductivity masses, averaged over each edge's carriers at 300 K", "program": "The DFT code and BoltzTraP2 26.3.1", "known_error": "In our tests against HSE06 with spin–orbit coupling, r²SCAN's mean masses were 8% off for the electrons of 12 semiconductors and 13% off for the holes of nine, which were mostly too light."}, "notes": ["A carrier's mass is the harmonic mean over directions.", "The distance to the next band is the least at one k-point, among the states within 0.1 eV of the edge.", "Coordinates of k are in the reciprocal axes of the conventional cell.", "The remaining notes are on the crystal's structure and ground state.", "The gap in r²SCAN+rVV10 is typically 20 to 30% too narrow, by our tests."], "structure": {"cell": {"a": 9.894, "b": 7.873, "c": 5.949}, "sites": [["K", "8g", 0.1713, 0.3577, 0.25], ["Ag", "4a", 0, 0, 0], ["As", "4c", 0, 0.7391, 0.25]], "relaxed_in": "r²SCAN+rVV10", "starting_structure": "a measured one from the Crystallography Open Database"}, "values": {"electron_mass_mₑ": 0.41, "electron_masses_by_direction_mₑ": {"along c": 0.2, "along a": 0.7, "along b": 1.2}, "electron_density_of_states_mass_mₑ": 0.58, "effective_density_of_conduction_states_at_300_K_per_cm3": 1.1e+19, "conduction_bottom_at": "Γ", "distance_to_the_next_conduction_band_eV": 0.15, "hole_mass_mₑ": 2.8, "hole_masses_by_direction_mₑ": {"along c": 2.4, "along b": 2.6, "along a": 4.0}, "hole_density_of_states_mass_mₑ": 2.9, "effective_density_of_valence_states_at_300_K_per_cm3": 1.2e+20, "valence_top_at": "zone-boundary point k = (1, 0, 0)", "distance_to_the_next_valence_band_eV": 0.23}, "ground_state": {"method": "r²SCAN+rVV10", "program": "dft", "energy_above_hull_meV_per_atom": 0, "magnetic_order": "none"}, "notes_on_the_results": {"notes": ["The remaining notes are on the crystal's structure and ground state.", "The crystal's relaxation began in space group C222_1 with 8 atoms in the primitive cell, and ended within 0.03 Å of the higher symmetry of space group Cmcm."]}, "run_times": {"this_property": ["r²SCAN+rVV10 single point with band energies (8 atoms, 36 k-points, bands at 48 k-points): 11 s on 4 vCPUs (AMD EPYC).", "r²SCAN+rVV10 single point with band energies, 5 runs (8 atoms, 36 k-points): from 6 s (bands at 254 k-points) to 14 s (bands at 290 k-points) on 16 vCPUs (AMD EPYC), summing to 46 s.", "BoltzTraP2, band interpolation and Boltzmann transport (8 atoms, 7 bands, 804 irreducible k-points): 23 s on 4 vCPUs (AMD EPYC).", "Together these used 15 vCPU-minutes."]}}